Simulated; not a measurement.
{"step": "Al(CH3)ClF* → Al(CH3)F* + Cl*", "face": "RhAl(110)", "about": "Part of a network of reactions for the thermal atomic layer deposition of RhAl on itself. The slab was cut from the crystal at rev-vdW-DF2's lattice (a = 2.990 Å), and is 6.4 Å thick, with its lowest 50% of atoms held and Al and Rh outermost. In rev-vdW-DF2 it had the lowest surface energy of 8 endings of 5 low-index faces that aren't polar, each in its smallest cell, at chemical potentials midway between those of the film's equilibria with its two neighbouring solids. In rev-vdW-DF2's tests of this slab with Cl, CO and an adatom, a finer k-mesh than the energies' moved an energy of adsorption by up to 0.04 eV (2.3%), a wider cell (where the site was the same) by 0.009 eV (0.5%), and more held layers by 0.06 eV (3.7%), where the percentages are of those energies' mean size.", "method": "Plane-wave PAW DFT in our DFT code. rev-vdW-DF2 made the structures and vibrations, from starts that learned potentials proposed, and r²SCAN+rVV10, optB88-vdW and RPBE are single points on those structures. optB88-vdW is close kin to rev-vdW-DF2, so their agreement shows little, and RPBE has no dispersion, so it binds large fragments too weakly. A star marks what is adsorbed. Each fragment is alone in its cell on a clean face, where a film that grows is crowded and rough. Energies are electronic, with no zero-point energy unless they say so. The slab is Al32Rh32, with its lowest 32 atoms held, in a cell of 1.01 nm² by 25 Å, with a dipole correction. Its k-mesh is 2×2 shifted for structures and 3×3 for energies, which are extrapolated from a Gaussian smearing of 0.2 eV. Each energy had a search for lower electronic states. rev-vdW-DF2's also tested for a magnet, and the other methods have spin only where it found one. Wavenumbers are with the slab held still, so by the reduced mass the stretch of a bond to one of its atoms is too low, by up to about half where that atom is much the lighter. Reactants and products are each at their lowest found, and apart, from runs that aren't among those timed here. Free molecules and solids were relaxed in rev-vdW-DF2 too, in cells and meshes of their own, and each method has one cutoff for them and the slab. Atoms count as bonded within 1.22 times the sum of their covalent radii plus 0.1 Å, and hollows of different stacking aren't told apart.", "search": "The learned potential PET-MAD began 18 scans and 40 guesses with the bonds half made, and refined the lowest, which it also tried at 24 other places. Another learned potential climbed from 32 copies of the lowest tops. DFT tried 3 of the lowest paths, and a lower one may exist. Moves between sites and conformers are taken to be faster than the step. One calculator jumped between all these structures, which is the likely cause of any warning on its trajectory's energy.", "known_errors": ["Against 15 barriers of small molecules on Ru, Rh, Ir and NiAl, derived from measurements (three are those of functionals that match molecular beams, one of them RPBE), the mean absolute error was 0.41 eV (46% of the mean size) in rev-vdW-DF2, 0.50 (55%) in r²SCAN+rVV10, 0.35 (39%) in optB88-vdW and 0.16 (18%) in RPBE. On average rev-vdW-DF2 put the 7 from the gas 0.56 eV (77%) too low, the 5 splittings on the surface 0.29 eV (31%) too low and the 3 recombinations 0.28 eV (22%) too high. In rev-vdW-DF2, 29 differences between them of over 0.2 eV (0.87 on average) were 58% off, and 86% had the right sign. So rev-vdW-DF2 missed our pass mark (0.2 eV and 25%, with differences under 50% off and 85% right in sign). RPBE met it. Trends between faces are barely tested. No measured case had a halogen, a precursor or a large ligand, or was on Mo or a silicide.", "In all 26 whole reactions that were checked against tabulated enthalpies (of metal halides, carbonyls and RuO₄), all four methods put the way from the gaseous precursor to the film too far uphill, by a mean 1.6 to 1.9 eV a molecule (47% to 57% of the mean size). Their spread doesn't show this error, and how it's shared among the steps is unknown.", "A random 162 steps were searched again on PET-MAD alone, about three times as hard and from another seed. In rev-vdW-DF2 its top was over 0.1 eV lower (about 14% of a typical barrier) in 24, and that much higher in 11. Only 10 of the lower ones were converged saddles that lead to the products, and those were at most 0.5 eV lower.", "As a test of the program alone, VASP made r²SCAN+rVV10 single points on the same structures for 1099 steps of smaller fragments without spin. Its barriers differed from our DFT code's by a mean 0.004 eV (0.6% of their mean size), and by at most 0.03."], "outcome": "The top is a saddle that was converged on DFT's forces, with a negative curvature along its mode. DFT relaxations from its two sides gave the structures before and after it. Those could stop at 0.05 eV/Å, so either may be a shelf and no true minimum.", "top_above_the_reactants_eV": {"rev-vdW-DF2": 0.18, "r²SCAN+rVV10": 0.16, "optB88-vdW": 0.19, "RPBE": 0.2, "range": "0.04 eV, 22% of their mean size (0.03 eV without RPBE)"}, "top_above_the_free_molecule_eV": {"rev-vdW-DF2": -1.71, "r²SCAN+rVV10": -1.99, "optB88-vdW": -1.73, "RPBE": -0.78, "range": "1.21 eV, 78% of their mean size (0.28 eV without RPBE)", "signs": "agree"}, "reaction_energy_eV": {"rev-vdW-DF2": -0.05, "r²SCAN+rVV10": -0.08, "optB88-vdW": 0.0, "RPBE": -0.01, "range": "0.08 eV, of values near zero (0.08 eV without RPBE)", "signs": "too near zero to tell"}, "rates": {"about": "By transition-state theory, at kT/h over the highest in free energy of the top and the two sides, with no tunnelling, diffusion or count of equivalent paths. Where two fragments meet, a constant is per site, and is to be multiplied by both coverages. The adsorbate's atoms vibrate harmonically on a rigid slab, with imaginary modes and those under 50 cm⁻¹ raised to that, which understates the entropy of what is loosely bound.", "°C": [200, 300, 400], "forward": {"rev-vdW-DF2_zero_point_change_to_the_top_eV": -0.01, "rev-vdW-DF2_prefactor_over_the_top_at_300_°C_per_s": "3.0e+12", "log10_rate_constant_per_s": {"rev-vdW-DF2": [10.6, 11.0, 11.2], "r²SCAN+rVV10": [10.9, 11.2, 11.4], "optB88-vdW": [10.6, 10.9, 11.2], "RPBE": [10.4, 10.8, 11.1], "range": [0.5, 0.4, 0.3], "range_without_RPBE": [0.3, 0.3, 0.2]}}, "backward": {"rev-vdW-DF2_zero_point_change_to_the_top_eV": 0.01, "rev-vdW-DF2_prefactor_over_the_top_at_300_°C_per_s": "1.5e+12", "log10_rate_constant_per_s": {"rev-vdW-DF2": [9.6, 10.0, 10.4], "r²SCAN+rVV10": [9.6, 10.1, 10.4], "optB88-vdW": [10.1, 10.5, 10.7], "RPBE": [9.9, 10.3, 10.6], "range": [0.5, 0.5, 0.3], "range_without_RPBE": [0.5, 0.5, 0.3]}}, "from_the_gas": {"about": "Of an ideal gas that is trapped at every collision, and then either leaves or takes this step, on 15 sites a nm².", "collisions_per_site_and_s_at_10_Pa": [8200.0, 7500.0, 6900.0], "log10_chance_per_collision": {"rev-vdW-DF2": [0.0, 0.0, 0.0], "r²SCAN+rVV10": [0.0, 0.0, 0.0], "optB88-vdW": [0.0, 0.0, 0.0], "RPBE": [0.0, 0.0, -0.1], "range": [0.0, 0.0, 0.1], "range_without_RPBE": [0.0, 0.0, 0.0]}}}, "in_rev-vdW-DF2": {"apart": {"Al(CH3)ClF*": "Al to 1 Al and 1 Rh; Cl to 1 Rh; F to 1 Al", "Al(CH3)F*": "Al to 2 Al and 2 Rh; F to 1 Al", "Cl*": "Cl to 1 Al and 2 Rh"}, "along_the_path": {"before": {"eV_against_the_top_on_the_structures_mesh": -0.08, "parting_Al1–Cl6_Å": 2.33, "bonded": "Al to 2 Al and 1 Rh; Cl to 1 Al; F to 1 Al"}, "top": {"eV_against_the_top_on_the_structures_mesh": 0.0, "parting_Al1–Cl6_Å": 2.53, "bonded": "Al to 2 Al and 1 Rh; Cl to 1 Al; F to 1 Al"}, "after": {"eV_against_the_top_on_the_structures_mesh": -0.27, "parting_Al1–Cl6_Å": 4.45, "bonded": "Al to 2 Al and 2 Rh; Cl to 1 Al and 2 Rh; F to 1 Al"}}, "at_the_top": {"bonds_to_the_slab_Å": {"Al1–Rh(s)": [2.45], "Al1–Al(s)": [2.85, 2.97], "Cl6–Al(s)": [2.41], "F7–Al(s)": [1.91]}, "own_bonds_Å": {"Al1–C2": 1.95, "C2–H3": 1.1, "C2–H4": 1.1, "C2–H5": 1.1, "Al1–Cl6": 2.53, "Al1–F7": 1.83}, "bader_charge_e": -0.27, "bader_charges_e": {"Al1": 2.15, "C2": -0.72, "H3": 0.01, "H4": 0.01, "H5": 0.01, "Cl6": -0.77, "F7": -0.95}, "work_function_eV": {"clean": 5.05, "with_it": 4.93}, "d_band_centre_of_the_bonded_atoms_when_clean_eV": -1.61, "largest_move_of_a_slab_atom_Å": 0.13, "wavenumbers_cm-1": "23i 62 78 90 113 118 152 205 217 239 324 471 650 657 666 1176 1396 1401 2936 3014 3020", "structure_Å": "Al1 0.00 0.00 2.15; C2 -0.43 0.61 3.95; H3 -1.52 0.64 4.10; H4 -0.04 1.63 4.11; H5 0.01 -0.05 4.71; Cl6 2.52 -0.19 2.17; F7 0.08 -1.82 2.00; Al(s) 1.93 0.60 -0.03; Al(s) 0.20 -1.96 0.09; Rh(s) -0.63 0.57 -0.15"}}, "notes": ["No barrier was sought between the gas and its adsorbed state."], "run_times": ["a search for a fragment's poses with the learned potential PET-MAD (71 atoms): 351 s on 16 vCPUs (AMD EPYC).", "a search for a step's saddles with the learned potential PET-MAD (71 atoms): 779 s on 16 vCPUs (Intel Xeon).", "rev-vdW-DF2 search for a saddle and its ends in our DFT code, with the learned potential PET-MAD choosing the steps, 2 runs (71 atoms): 307 to 470 s each on 16 vCPUs (AMD EPYC).", "rev-vdW-DF2 relaxation of a slab in our DFT code (64 atoms): 21 s on 16 vCPUs (AMD EPYC).", "rev-vdW-DF2 single point on a slab in our DFT code, with a search for lower electronic states, 3 runs (64 to 71 atoms): 12 to 291 s each on 16 vCPUs (AMD EPYC, Intel Xeon).", "r²SCAN+rVV10 single point on a slab in our DFT code, with a search for lower electronic states, 2 runs (64 to 71 atoms): 72 to 148 s each on 16 vCPUs (AMD EPYC).", "optB88-vdW single point on a slab in our DFT code, with a search for lower electronic states, 2 runs (64 to 71 atoms): 21 to 43 s each on 16 vCPUs (AMD EPYC).", "RPBE single point on a slab in our DFT code, with a search for lower electronic states, 2 runs (64 to 71 atoms): 18 to 25 s each on 16 vCPUs (AMD EPYC).", "searches for saddles and their ends with a learned potential, and not DFT (71 atoms): 27 s on one shared H100.", "rev-vdW-DF2 force constants of an adsorbate by finite differences in our DFT code, 2 runs (71 atoms): 147 to 232 s each on 16 vCPUs (AMD EPYC)."]}